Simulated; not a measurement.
{"formula": "Cs2MoSe4", "space_group": "Pnma", "property": "spin–orbit splittings at the band edges", "method": {"name": "r²SCAN with spin–orbit coupling", "program": "dft", "known_error": "In our tests on 11 semiconductors with no atom heavier than tellurium, r²SCAN's split-off energies were typically 5% under the measured ones (in Carrier and Wei, arXiv:cond-mat/0403409), while its gaps are usually too narrow, and its spin splittings have had only one test against measurement (Sakano et al., arXiv:1205.3005)."}, "notes": ["The bands, and so the gap, were made self-consistent with spin–orbit coupling, with no atom moved.", "The crystal has an inversion, which with time reversal keeps every level twofold, so no band's spins are split.", "The remaining notes are on the crystal's structure and ground state.", "The gap in r²SCAN+rVV10 is typically 20 to 30% too narrow, by our tests."], "values": {"r²SCAN_gap_without_the_coupling_eV": 1.4, "r²SCAN_gap_with_the_coupling_eV": 1.37, "valence_top_at": "Γ", "conduction_bottom_at": "Γ", "valence_spin_splitting_meV": 0, "valence_spin_splitting_coefficient_α_eV_Å": 0, "conduction_spin_splitting_meV": 0, "conduction_spin_splitting_coefficient_α_eV_Å": 0}, "structure": {"cell": {"a": 10.344, "b": 7.436, "c": 13.044}, "sites": [["Cs", "4c", 0.0413, 0.25, 0.1616], ["Cs", "4c", 0.3404, 0.25, 0.8961], ["Mo", "4c", 0.2489, 0.25, 0.5797], ["Se", "4c", 0.2087, 0.25, 0.4054], ["Se", "4c", 0.4698, 0.25, 0.6124], ["Se", "8d", 0.1552, -0.0014, 0.652]], "relaxed_in": "r²SCAN+rVV10", "starting_structure": "a calculated one from the Materials Project"}, "ground_state": {"method": "r²SCAN+rVV10", "program": "dft", "energy_above_hull_meV_per_atom": 0, "magnetic_order": "none"}, "notes_on_the_results": {"notes": ["Without the coupling, neither edge is a threefold level that lies clear of the other bands, so no split-off energy is given."]}, "run_times": {"this_property": ["r²SCAN single point (28 atoms, 12 k-points): 33 s on 4 vCPUs (AMD EPYC).", "r²SCAN single point (28 atoms, 54 k-points): 18 s on 16 vCPUs (AMD EPYC).", "r²SCAN single point with band energies, 2 runs (28 atoms, 12 k-points): 13 s (bands at 9 k-points) and 20 s (bands at 27 k-points) on 16 vCPUs (AMD EPYC).", "r²SCAN+SOC single point with band energies (28 atoms, 12 k-points, with a search for the band edges over many further k-points): 30 s on 16 vCPUs (AMD EPYC).", "Together these used 24 vCPU-minutes."]}}